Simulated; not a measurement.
{"formula": "BaAgScSe3", "space_group": "Pnma", "property": "effective masses", "method": {"name": "r²SCAN+rVV10 without spin–orbit coupling or phonons, as the bare bands' conductivity masses, averaged over each edge's carriers at 300 K", "program": "The DFT code and BoltzTraP2 26.3.1", "known_error": "In our tests against HSE06 with spin–orbit coupling, r²SCAN's mean masses were 8% off for the electrons of 12 semiconductors and 13% off for the holes of nine, which were mostly too light."}, "notes": ["A carrier's mass is the harmonic mean over directions.", "The distance to the next band is the least at one k-point, among the states within 0.1 eV of the edge.", "The remaining notes are on the crystal's structure and ground state.", "r²SCAN+rVV10 puts Cu's and Ag's filled d levels too high, so such a compound's gap is typically 0.6 to 1.1 eV too narrow, and can close."], "values": {"electron_mass_mₑ": 0.87, "electron_masses_by_direction_mₑ": {"along b": 0.41, "along a": 1.2, "along c": 6.1}, "electron_density_of_states_mass_mₑ": 1.3, "effective_density_of_conduction_states_at_300_K_per_cm3": 3.7e+19, "conduction_bottom_at": "Γ", "distance_to_the_next_conduction_band_eV": 0.0, "hole_mass_mₑ": 0.61, "hole_masses_by_direction_mₑ": {"along b": 0.3, "along c": 1.1, "along a": 1.6}, "hole_density_of_states_mass_mₑ": 0.72, "effective_density_of_valence_states_at_300_K_per_cm3": 1.5e+19, "valence_top_at": "Γ", "distance_to_the_next_valence_band_eV": 0.03}, "structure": {"cell": {"a": 14.058, "b": 4.133, "c": 10.495}, "sites": [["Ag", "4c", 0.0066, 0.25, 0.0916], ["Ba", "4c", 0.2677, 0.25, 0.548], ["Sc", "4c", 0.4834, 0.25, 0.8357], ["Se", "4c", 0.1096, 0.25, 0.862], ["Se", "4c", 0.1399, 0.25, 0.2662], ["Se", "4c", 0.4075, 0.25, 0.0696]], "relaxed_in": "r²SCAN+rVV10", "starting_structure": "a calculated one from the Open Quantum Materials Database"}, "ground_state": {"method": "r²SCAN+rVV10", "program": "dft", "energy_above_hull_meV_per_atom": 0, "magnetic_order": "none"}, "run_times": {"this_property": ["r²SCAN+rVV10 single point with band energies, 6 runs (24 atoms, 20 k-points): from 14 s (bands at 24 k-points) to 89 s (bands at 320 k-points) on 16 vCPUs (AMD EPYC), summing to 5.5 min.", "BoltzTraP2, band interpolation and Boltzmann transport (24 atoms, 8 bands, 408 irreducible k-points): 7 s on 4 vCPUs (AMD EPYC).", "Together these used 88 vCPU-minutes."]}}